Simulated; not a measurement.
{"formula": "C15H15O2RuS", "space_group": "P-1", "property": "spin–orbit splittings at the band edges", "method": {"name": "r²SCAN with spin–orbit coupling", "program": "dft", "known_error": "In our tests on 11 semiconductors with no atom heavier than tellurium, r²SCAN's split-off energies were typically 5% under the measured ones (in Carrier and Wei, arXiv:cond-mat/0403409), while its gaps are usually too narrow, and its spin splittings have had only one test against measurement (Sakano et al., arXiv:1205.3005)."}, "notes": ["The bands, and so the gap, were made self-consistent with spin–orbit coupling, with no atom moved.", "The crystal has an inversion, which with time reversal keeps every level twofold, so no band's spins are split.", "Coordinates of k are in the reciprocal axes of the conventional cell.", "The remaining notes are on the crystal's structure and ground state.", "In a crystal of molecules, the gap in r²SCAN+rVV10 was typically 35 to 45% narrower than by G₀W₀ in our tests."], "structure": {"cell": {"a": 8.255, "b": 8.619, "c": 9.809, "alpha": 81.11, "beta": 74.81, "gamma": 83.4}, "sites": [["Ru", "2i", 0.0169, 0.095, 0.3724], ["H", "2i", 0.0685, 0.7402, 0.1008], ["H", "2i", 0.0598, 0.4552, 0.1378], ["H", "2i", 0.1021, 0.7182, 0.2729], ["H", "2i", 0.1035, 0.2855, 0.7478], ["H", "2i", 0.1423, 0.3797, -0.0264], ["H", "2i", 0.2075, 0.5601, 0.5973], ["H", "2i", 0.2564, 0.344, 0.1051], ["H", "2i", 0.3037, 0.9394, 0.9829], ["H", "2i", 0.3538, 0.9223, 0.1488], ["H", "2i", 0.3264, 0.1256, 0.5998], ["H", "2i", 0.3702, 0.1036, 0.0355], ["H", "2i", 0.3877, 0.0688, 0.7596], ["H", "2i", 0.4243, 0.9354, 0.6335], ["H", "2i", 0.3884, 0.5966, 0.193], ["H", "2i", 0.4614, 0.3495, 0.6159], ["C", "2i", 0.0145, 0.7702, 0.2088], ["C", "2i", 0.0116, 0.055, 0.7963], ["C", "2i", 0.0429, 0.2079, 0.1492], ["C", "2i", 0.1175, 0.0505, 0.1404], ["C", "2i", 0.114, 0.2526, 0.4242], ["C", "2i", 0.1299, 0.3547, 0.0885], ["C", "2i", 0.1356, 0.8007, 0.7848], ["C", "2i", 0.1689, 0.9181, 0.4459], ["C", "2i", 0.1676, 0.9642, 0.7509], ["C", "2i", 0.2619, 0.6677, 0.7629], ["C", "2i", 0.2959, 0.0018, 0.0737], ["C", "2i", 0.2843, 0.5565, 0.672], ["C", "2i", 0.3349, 0.0266, 0.6821], ["C", "2i", 0.4206, 0.4431, 0.6819], ["C", "2i", 0.5019, 0.4683, 0.7803], ["O", "2i", 0.1745, 0.3572, 0.4474], ["O", "2i", 0.3009, 0.8507, 0.4012], ["S", "2i", 0.4122, 0.6309, 0.861]], "relaxed_in": "r²SCAN+rVV10", "starting_structure": "a measured one from the Crystallography Open Database"}, "values": {"r²SCAN_gap_without_the_coupling_eV": 2.43, "r²SCAN_gap_with_the_coupling_eV": 2.43, "valence_top_at": "zone-boundary point k = (0.5, 0.5, 0.5)", "conduction_bottom_at": "zone-boundary point k = (0.5, 0.5, 0)", "valence_spin_splitting_meV": 0, "valence_spin_splitting_coefficient_α_eV_Å": 0, "conduction_spin_splitting_meV": 0, "conduction_spin_splitting_coefficient_α_eV_Å": 0}, "ground_state": {"method": "r²SCAN+rVV10", "program": "dft", "energy_above_hull_meV_per_atom": 181, "magnetic_order": "none"}, "notes_on_the_results": {"notes": ["Without the coupling, neither edge is a threefold level that lies clear of the other bands, so no split-off energy is given.", "The remaining notes are on the crystal's structure and ground state.", "Its volume ends 6% smaller than in the measured structure from which it began. The calculation leaves out thermal and zero-point expansion."]}, "run_times": {"this_property": ["r²SCAN single point, 2 runs (68 atoms): 16 s (18 k-points) and 35 s (72 k-points) on 16 vCPUs (Intel Xeon).", "r²SCAN single point with band energies, 3 runs (68 atoms, 18 k-points): from 18 s (bands at 30 k-points) to 34 s (bands at 61 k-points) on 16 vCPUs, summing to 73 s.", "r²SCAN+SOC single point with band energies (68 atoms, 18 k-points, with a search for the band edges over many further k-points): 29 s on 16 vCPUs (AMD EPYC).", "Together these used 41 vCPU-minutes."]}}